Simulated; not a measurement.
{"formula": "Cr3B7O13Br", "space_group": "F-43c", "property": "piezoelectric response", "method": {"name": "r²SCAN+U (U = 1 eV on Cr), from the Berry phases and stresses of strained cells, the Born charges and the vibrations at Γ, at 0 K, with those charges from Berry phases, and with the electronic permittivity in HSE06, in its magnetic order and averaged over that order's domains", "program": "dft", "known_error": "In our tests of r²SCAN on three crystals like wurtzite, d₃₃ was 2 to 20% from the measured one, and a soft crystal's coefficients, or those whose electrons' and atoms' parts largely cancel, can be much further off; none of those tests was on a magnet."}, "notes": ["Perturbation theory here doesn't take r²SCAN with spin, so the electronic permittivity, on which k² and g rest in part, is HSE06's. In our tests HSE06's electronic permittivity was 5% below the measured one in MnO, and 7 to 25% below PBEsol+U's in four oxides.", "The coefficients are the independent ones of one structural domain, in Voigt's notation, with x along a and y in the plane of a and b. e is for a held strain, and d for a free crystal. Both change sign in the inverted crystal.", "The remaining notes are on the crystal's structure and ground state.", "In our tests on oxides, the gap in r²SCAN with a U missed measured ones by 0.5 eV on average, and was about as often too wide as too narrow.", "r²SCAN+U can choose the wrong magnetic order, or give one to a crystal that really has none."], "caution": "The crystal's structure or ground state is in some doubt; see the notes after the results.", "structure": {"cell": {"a": 12.141}, "sites": [["Cr", "24c", 0, 0.25, 0.25], ["B", "24d", 0.25, 0, 0], ["B", "32e", 0.0799, 0.0799, 0.0799], ["O", "8a", 0, 0, 0], ["O", "96h", 0.0191, 0.0963, 0.1797], ["Br", "8b", 0.25, 0.25, 0.25]], "relaxed_in": "r²SCAN+U (U = 1 eV on Cr)", "starting_structure": "a measured one from the Crystallography Open Database"}, "values": {"largest_longitudinal_e_C_per_m2": 0.58, "largest_longitudinal_d_pC_per_N": 3.1, "largest_shear_d_pC_per_N": 5.4, "size_of_hydrostatic_d_pC_per_N": 0.0, "largest_longitudinal_g_mV_m_per_N": 36.7, "largest_thickness_coupling_k2_percent": 1.4, "largest_shear_thickness_coupling_k2_percent": 3.2, "largest_clamped_film_e31f_C_per_m2": 0.6, "largest_harvesting_figure_GPa": 4.3, "e_C_per_m2": {"e14": 0.5}, "d_pC_per_N": {"d14": 5.4}, "elastic_constants_GPa": {"C11": 347, "C12": 80.9, "C44": 93.1}}, "ground_state": {"method": "r²SCAN+U", "program": "dft", "energy_above_hull_meV_per_atom": 0, "magnetic_order": "antiferromagnetic"}, "notes_on_the_results": {"notes": ["The longitudinal e is largest in size along [111], at +0.58 C/m². Of that, +0.15 comes from the electrons with the atoms held, and +0.43 from the atoms' shifts, to which the vibration at 275 cm⁻¹ (45% Cr, 37% O and 18% B, by kinetic energy) gives +0.35.", "A plate's most nearly longitudinal thickness vibration has a coupling k² of up to 1.4%, with the plate's normal along [111]. Along it, the static permittivity with the cell held is 9.2, and the stiffness against stretching is 294 GPa. A shear thickness vibration's k² is up to 3.2%, with the normal along [110]. Its motion is along (x, y, z) = (0.00, 0.00, 1.00), with an e of 0.50 C/m² in size and a stiffness at zero field of 93.1 GPa. The static permittivity along that normal is 9.2.", "In a film that its substrate holds in the plane, the transverse coefficient e₃₁,f, which is the charge on its faces for a stretch in the plane, is up to 0.60 C/m² in size, with the film's normal along (x, y, z) = (0.39, 0.39, 0.83). With that normal, e₃₁,f is −0.60 C/m² for a stretch along (x, y, z) = (0.71, −0.71, 0.00), against −0.12 for one across that. Of the −0.60, −0.16 comes from the electrons with the atoms held, and −0.44 from the atoms' shifts, to which the vibration at 275 cm⁻¹ (45% Cr, 37% O and 18% B, by kinetic energy) gives −0.36. The harvesting figure e₃₁,f²/ε is up to 4.3 GPa, with the normal along (x, y, z) = (0.39, 0.39, 0.83), where the film's relative permittivity is 9.4.", "In size, the largest longitudinal d is 3.1 pC/N, along [111]. The largest voltage coefficient g of a plate with electrodes on its faces, which is d over the free crystal's permittivity, both along its normal, is 36.7 mV m/N, along [111]. The largest shear coefficient of any cut is 5.4 pC/N in size, with the field along [001], and the shear in the plane normal to the field. The crystal isn't polar, so an equal pressure on all sides gives no polarisation.", "For comparison, the crystal was relaxed again and calculated wholly in PBEsol, with a U of 2.8 eV on Cr. Its volume there is 0.4% smaller. Its gap on the k-mesh is then 2.62 eV. That gives a largest longitudinal e of 0.55 C/m² and d of 3.1 pC/N. That relaxation, and any run in PBEsol with phonons or Berry phases, count in this record's times, but not in its values.", "The remaining notes are on the crystal's structure and ground state.", "The lowest calculated mixture of competing phases rests on the fitted energy of Cr, with which that metal's compounds are usually off by 0.1 eV for each of its atoms, and seldom by over 0.3. Alloys and other metal-rich compounds of Cr are left out in r²SCAN+U, and one of them might lower the mixture."]}, "run_times": {"this_property": ["r²SCAN+U finite-difference Γ-point phonons with their ground state (48 atoms, 4×4×4 k-mesh, spin-polarised): 81 min on 16 vCPUs (Intel Xeon).", "r²SCAN+U single point with Berry-phase polarisation, 54 runs (48 atoms, spin-polarised): from 22 s (3×3×3 k-mesh) to 3.2 min (4×4×4 k-mesh) on 16 vCPUs, summing to 76 min.", "HSE06 single point (48 atoms, 2×2×2 k-mesh, spin-polarised): 3.0 min on 16 vCPUs (Intel Xeon).", "HSE06 DFPT permittivity and Born charges with their ground state (48 atoms, 2×2×2 k-mesh, further k-points of its own for the field's response, spin-polarised): 18 min on 32 vCPUs (Intel Xeon).", "PBEsol+U single point, 3 runs (48 atoms, spin-polarised): from 13 s (3×3×3 k-mesh) to 32 s (5×5×5 k-mesh) on 16 vCPUs (AMD EPYC), summing to 58 s.", "PBEsol+U search for the lowest filling of the orbitals (48 atoms, 2×2×2 k-mesh, spin-polarised, light settings): 20 s on 4 vCPUs (AMD EPYC).", "PBEsol+U relaxation (48 atoms, 3×3×3 k-mesh, spin-polarised, 6 steps): 25 s on 16 vCPUs (AMD EPYC).", "PBEsol+U single point with band energies, 2 runs (48 atoms, 5×5×5 k-mesh, spin-polarised): 64 s (bands at 43 k-points) and 65 s (bands at 33 k-points) on 16 vCPUs (AMD EPYC).", "PBEsol+U DFPT Γ-point phonons, permittivity and Born charges with their ground state (48 atoms, 4×4×4 k-mesh, further k-points of its own for the field's response, spin-polarised): 15 min on 16 vCPUs (Intel Xeon).", "PBEsol+U single point with Berry-phase polarisation, 5 runs (48 atoms, 3×3×3 k-mesh, spin-polarised): 14 to 31 s each on 16 vCPUs, summing to 1.8 min.", "Together these used 58 vCPU-hours."]}}